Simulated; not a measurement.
{"formula": "K3NaIn2Br6", "space_group": "C2/m", "property": "electric field gradients and quadrupole couplings", "method": {"name": "r²SCAN+rVV10", "program": "dft", "known_error": "In our tests on 74 crystals, 83 quadrupole couplings of various elements lay typically 10% from the measured ones, and within 25% four times in five, though small ones can be far off."}, "notes": ["The gradients are for atoms at rest. Vzz is the tensor's principal value of largest size. A coupling is the size of eQVzz/h, for the isotope's tabulated quadrupole moment Q (Stone, IAEA, INDC(NDS)-0833, 2021). A site's number counts its element's sites in the structure's order.", "Spin–orbit coupling is left out, which can move the gradients at and beside In. In our tests it moved some heavy elements' by next to nothing, and Bi's in Bi₂Se₃ by over half.", "The remaining notes are on the crystal's structure and ground state.", "The gap of a halide in r²SCAN+rVV10 is typically 25 to 35% too narrow, by our tests."], "caution": "Some of these results are doubtful; see the notes after them.", "structure": {"cell": {"a": 7.979, "b": 13.795, "c": 7.819, "beta": 109.95}, "sites": [["K", "2a", 0, 0, 0], ["K", "4g", 0, 0.3266, 0], ["Na", "2d", 0, 0.5, 0.5], ["In", "4h", 0, 0.1641, 0.5], ["Br", "4i", 0.2691, 0, 0.7452], ["Br", "8j", 0.2373, 0.3431, 0.7422]], "relaxed_in": "r²SCAN+rVV10", "starting_structure": "a calculated one from the Alexandria database"}, "values": {"sites": {"K1": {"Vzz_1e21_V_per_m2": 1.07, "asymmetry": 0.84, "isotope": "39K", "quadrupole_coupling_size_MHz": 1.56, "highest_NQR_line_MHz": 0.866}, "K2": {"Vzz_1e21_V_per_m2": -0.5, "asymmetry": 0.64, "isotope": "39K", "quadrupole_coupling_size_MHz": 0.733, "highest_NQR_line_MHz": 0.391}, "Na": {"Vzz_1e21_V_per_m2": 0.012, "asymmetry": 0.64, "isotope": "23Na", "quadrupole_coupling_size_MHz": 0.031, "highest_NQR_line_MHz": 0.016}, "In": {"Vzz_1e21_V_per_m2": 0.67, "asymmetry": 0.08, "isotope": "115In", "quadrupole_coupling_size_MHz": 12.5, "highest_NQR_line_MHz": 2.08}, "Br1": {"Vzz_1e21_V_per_m2": -1.1, "asymmetry": 0.09, "Vzz_axis": "along c", "isotope": "79Br", "quadrupole_coupling_size_MHz": 8.23, "highest_NQR_line_MHz": 4.12}, "Br2": {"Vzz_1e21_V_per_m2": 0.43, "asymmetry": 0.65, "Vzz_axis": "at 83° to its shortest bond (to Na)", "isotope": "79Br", "quadrupole_coupling_size_MHz": 3.2, "highest_NQR_line_MHz": 1.71}}}, "ground_state": {"method": "r²SCAN+rVV10", "program": "dft", "energy_above_hull_meV_per_atom": 42, "magnetic_order": "none"}, "notes_on_the_results": {"notes": ["By Löwdin's projections, Br1's p orbital along the axis of Vzz holds 1.90 electrons, and the two across it 1.86 each on average; Br2's p orbital along the axis of Vzz holds 1.86 electrons, and the two across it 1.88 each on average. These counts move charge from anions to cations, so they compare only between sites with like neighbours, and to about 0.03 electron. In our tests an imbalance of under 0.2 electron followed the gradient poorly.", "Where the asymmetry is near 1, Vzz's sign and axis say little."]}, "run_times": {"this_property": ["r²SCAN+rVV10 single point with electric field gradients (12 atoms, 96 k-points): 15 s on 16 vCPUs (Intel Xeon).", "r²SCAN+rVV10 single point (12 atoms, 96 k-points): 12 s on 16 vCPUs (Intel Xeon).", "Together these used 7.2 vCPU-minutes."]}}